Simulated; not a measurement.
{"formula": "Ti2AuB2", "space_group": "Cmmm", "property": "orbital make-up of the electronic states", "method": {"name": "r²SCAN, with Löwdin's projections of the states", "program": "our DFT code", "known_error": "In our tests on 61 crystals, our DFT code and VASP agreed within 0.05 eV on a centre and 1 point on a share nine times in ten, but another choice of orbitals often changes a share by 10 to 60% of itself, and typically moves a centre by 0.1 eV, or by 0.3 for an early metal's d and 0.7 for a metal's p."}, "notes": ["Our DFT code projects the states on free atoms' orbitals, made orthogonal by Löwdin's method, and our own script averages over energy, so counts and shares are approximate.", "A shell's centre is the mean energy of the middle 80% of its filled states, over all its element's atoms, and its marks are the means around their 10% and 90% points. Its count includes its share of the bonds, so a formally empty shell has one too.", "Energies are from the Fermi level, and states are counted down to −12 eV, or −17 for Ti 3d and B 2p. A shell may have gaps between its marks, so its centre is a mean and needn't be a level. Weight in a distant band can pull a mark far out, and the centre too.", "Densities of states are of both spins, and are converged to about 5%, except beside narrow peaks and in dips. Those at the Fermi level are averaged over about 0.1 eV, so beside a steep edge they take in its tail.", "The rest of the states lies in shells that aren't named, such as most elements' outer s, or in no orbital, as between the atoms. Most metals' empty p shells aren't projected on, so their neighbours' counts and shares take in part of that weight.", "These states are calculated without spin–orbit coupling, which would split Au 5d."], "values": {"filled_shells": {"Ti 3d": {"electrons_per_atom": 2.9, "centre_eV": -2.37, "lower_mark_eV": -6.6, "upper_mark_eV": -0.4}, "Au 5d": {"electrons_per_atom": 9.5, "centre_eV": -5.5, "lower_mark_eV": -6.6, "upper_mark_eV": -3.6}, "B 2p": {"electrons_per_atom": 2.7, "centre_eV": -4.44, "lower_mark_eV": -8.6, "upper_mark_eV": -1.8}}, "states_at_the_fermi_level_per_eV_per_atom": 0.34, "mean_states_per_eV_per_atom_in_ranges_from_the_fermi_level": {"−1.5 to 0 eV": 0.48, "−0.3 to 0 eV": 0.37, "0 to 0.3 eV": 0.4, "0 to 1.5 eV": 0.53}, "shares_at_the_fermi_level_percent": {"Ti 3d": 72, "B 2p": 9, "Au 5d": 8, "the rest": 10}, "states_at_the_fermi_level_per_eV_per_atom_of_its_element": {"Ti 3d": 0.62, "Au 5d": 0.14, "B 2p": 0.078}}, "structure": {"cell": {"a": 3.049, "b": 11.378, "c": 3.388}, "sites": [["Ti", "4i", 0, 0.1483, 0], ["Au", "2c", 0.5, 0, 0.5], ["B", "4j", 0, 0.2889, 0.5]], "relaxed_in": "r²SCAN", "starting_structure": "a calculated one from the Open Quantum Materials Database"}, "ground_state": {"method": "r²SCAN", "program": "our DFT code", "energy_above_hull_meV_per_atom": 66, "magnetic_order": "none"}, "notes_on_the_results": {"notes": ["Within 1.5 eV of the Fermi level the density of states, per eV and atom and averaged over about 0.1 eV, is highest (0.68) at +0.85 eV. Within 1.5 eV of the Fermi level it is lowest (0.33) at −0.05 eV."]}, "run_times": {"this_property": ["Our DFT code, r²SCAN single point with density of states (5 atoms, 1,584 k-points, 9,196-point k-mesh for the density of states): 19 s on 16 vCPUs (AMD EPYC)."]}}